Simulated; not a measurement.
{"formula": "SrAu2GaAl", "space_group": "P4/nmm", "property": "plasma frequency and Fermi velocity", "method": {"name": "r²SCAN", "program": "The DFT code and BoltzTraP2 26.3.1", "known_error": "In our tests on 28 metals, its plasma frequencies missed the measured ones by 13% in the median and were mostly too high, most of all in the magnets Fe and FeSn, at 1.7 and 2.6 times the measured."}, "notes": ["BoltzTraP2 interpolated the bands from 654 irreducible k-points. The sums over the Fermi surface are at 300 K, without spin–orbit coupling. The plasma frequency is Drude's, unscreened. All electrons are taken to have one mean free path λ, which isn't calculated. Correlations that make electrons heavier are left out."], "structure": {"origin_choice": 2, "cell": {"a": 4.484, "c": 10.597}, "sites": [["Sr", "2c", 0.25, 0.25, 0.245], ["Au", "2a", 0.75, 0.25, 0], ["Au", "2c", 0.25, 0.25, 0.6258], ["Ga", "2c", 0.25, 0.25, 0.8723], ["Al", "2b", 0.75, 0.25, 0.5]], "relaxed_in": "r²SCAN", "starting_structure": "a calculated one from the Open Quantum Materials Database"}, "values": {"plasma_frequency_eV": 5.06, "rms_fermi_velocity_1e5_m_per_s": 7.12, "resistivity_times_mean_free_path_1e-16_ohm_m2": 14.2, "lowest_plasma_frequency_eV": 3.76, "highest_plasma_frequency_eV": 5.6, "resistivity_times_mean_free_path_along_best_axis_1e-16_ohm_m2": 11.2, "resistivity_times_mean_free_path_along_worst_axis_1e-16_ohm_m2": 30.9}, "ground_state": {"method": "r²SCAN", "program": "dft", "energy_above_hull_meV_per_atom": 2, "magnetic_order": "none"}, "notes_on_the_results": {"notes": ["The plasma frequency is 5.60 eV in the ab plane and 3.76 along c, with a root mean square of 5.06. On their own k-mesh, these sums have 0.41 states per eV and atom at the Fermi level.", "The resistivity times λ is 11.2 × 10⁻¹⁶ Ω m² in the ab plane and 30.9 along c, with a harmonic mean of 14.2."]}, "run_times": {"this_property": ["r²SCAN single point with band energies (10 atoms, 216 k-points, bands at 50 k-points): 24 s on 4 vCPUs (AMD EPYC).", "r²SCAN single point with band energies, 6 runs (10 atoms, 216 k-points): from 12 s (bands at 105 k-points) to 24 s (bands at 654 k-points) on 16 vCPUs (AMD EPYC), summing to 2.1 min.", "BoltzTraP2, band interpolation and Boltzmann transport, 4 runs (10 atoms): from 8 s (7 bands, 50 irreducible k-points) to 14 s (8 bands, 654 irreducible k-points) on 4 vCPUs (Intel Xeon), summing to 43 s.", "Together these used 38 vCPU-minutes."]}}